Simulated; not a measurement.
{"formula": "Ca4MgAu5", "space_group": "P4/mmm", "property": "electric field gradients and quadrupole couplings", "method": {"name": "r²SCAN", "program": "dft", "known_error": "In our tests on 74 crystals, 83 quadrupole couplings of various elements lay typically 10% from the measured ones, and within 25% four times in five, though small ones can be far off."}, "notes": ["Spin–orbit coupling is left out, which can move the gradients at and beside Au. In our tests it moved some heavy elements' by next to nothing, and Bi's in Bi₂Se₃ by over half."], "caution": "Some of these results are doubtful; see the notes after them.", "values": {"sites": null}, "structure": {"cell": {"a": 3.535, "c": 17.823}, "sites": [["Ca", "2g", 0, 0, 0.1887], ["Ca", "2g", 0, 0, 0.3964], ["Mg", "1a", 0, 0, 0], ["Au", "1d", 0.5, 0.5, 0.5], ["Au", "2h", 0.5, 0.5, 0.0824], ["Au", "2h", 0.5, 0.5, 0.2931]], "relaxed_in": "r²SCAN", "starting_structure": "a calculated one from the Alexandria database"}, "ground_state": {"method": "r²SCAN", "program": "dft", "energy_above_hull_meV_per_atom": 40, "magnetic_order": "none"}, "notes_on_the_results": {"notes": ["The gradients are for atoms at rest. Vzz is the tensor's principal value of largest size, in 10²¹ V/m², and η its asymmetry. C_Q is the size of eQVzz/h, for ¹⁹⁷Au, which has spin 3/2 and Q = +547 mb (Stone, IAEA, INDC(NDS)-0833, 2021). A site's number counts its element's sites in the structure's order. None is given as a value, since a gradient at Au didn't settle.", "At Au1, Vzz = +1.77 along c and η = 0, so ¹⁹⁷Au has C_Q = 23.5 MHz and its NQR line at 11.7 MHz. A coarser mesh of k-points changes it by 13%.", "At Au2, Vzz = −8.43 along c (towards a neighbouring Au) and η = 0, so ¹⁹⁷Au has C_Q = 112 MHz and its NQR line at 55.8 MHz. A coarser mesh of k-points changes it by 10%.", "The gradient at Au3 didn't settle, since its Vzz of about +1.02 changes by 0.34 on a coarser mesh of k-points.", "By Löwdin's projections, Au1's d orbitals hold 9.71 electrons, and dxy + dx²−y² − (dxz + dyz)/2 − dz² is 0.00, with z along the axis of Vzz; Au2's d orbitals hold 9.77 electrons, and dxy + dx²−y² − (dxz + dyz)/2 − dz² is +0.01, with z along the axis of Vzz. These counts move charge from anions to cations, so they compare only between sites with like neighbours, and to about 0.03 electron. A positive imbalance makes Vzz more positive, but uneven p orbitals, which aren't counted, often outweigh it.", "Vzz at other sites: Ca1 −0.48, Ca2 −0.59, Mg +0.52.", "At another element's site that isn't called unsure, a coarser mesh of k-points may change the gradient by up to a quarter, or by 0.04 × 10²¹ V/m² where it is small."]}, "run_times": {"this_property": ["r²SCAN single point with electric field gradients, 2 runs (10 atoms, 800 eV cutoff): 34 s (900 k-points) and 54 s (1,734 k-points) on 16 vCPUs (AMD EPYC).", "r²SCAN single point (10 atoms, 392 k-points): 32 s on 4 vCPUs (AMD EPYC).", "Together these used 26 vCPU-minutes."]}}